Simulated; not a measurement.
{"formula": "Tl2Hg2PaI6", "space_group": "C2/m", "property": "band gap", "method": {"name": "HSE06, without phonons or spin–orbit coupling", "program": "dft", "known_error": "We have no test on such magnets, and in our tests on four magnetic dioxides of actinides HSE06 missed the measured gap by 0.3 eV on average."}, "notes": ["Whether the gap is direct is judged in the zone of the magnetic cell, which is twice as large as the crystal's primitive cell and folds its bands.", "Spin–orbit coupling, which is left out, splits a partly filled f shell, and may change this gap markedly.", "The remaining notes are on the crystal's structure and ground state.", "Few compounds of Pa have been made, so a missing competing phase is likelier than usual.", "A partly filled 5f shell has several states in r²SCAN, and a calculation can end in one that is up to 0.1 eV per atom above the lowest, with another gap and another ranking of the magnetic orders.", "r²SCAN puts the filled 5f levels of protactinium too high and the empty ones too low, so the real gap may be much wider than r²SCAN's, as it was by 1.5 to 2 eV in our tests of three dioxides.", "r²SCAN+rVV10 can choose the wrong magnetic order, or give one to a crystal that really has none."], "caution": "The crystal's structure or ground state is in some doubt; see the notes after the results.", "values": {"band_gap_eV": 2.64, "gap_type": "direct", "least_direct_gap_eV": 2.64, "band_gap_with_spin_orbit_eV": null}, "structure": {"cell": {"a": 7.621, "b": 16.087, "c": 8.854, "beta": 119.65}, "sites": [["Tl", "4g", 0, 0.321, 0], ["Hg", "4h", 0, 0.1777, 0.5], ["Pa", "2a", 0, 0, 0], ["I", "4i", 0.2183, 0, 0.7914], ["I", "8j", 0.2728, 0.1349, 0.2407]], "relaxed_in": "r²SCAN+rVV10", "starting_structure": "a calculated one from the Alexandria database"}, "ground_state": {"method": "r²SCAN+rVV10", "program": "dft", "energy_above_hull_meV_per_atom": 103, "band_gap_eV": 1.14, "band_gap_with_spin_orbit_eV": 0.94, "magnetic_order": "antiferromagnetic", "kind_of_order_is_decided_in_this_method": false}, "notes_on_the_results": {"notes": ["HSE06 with spin–orbit coupling isn't set up here for magnets. The change that the coupling makes in r²SCAN+rVV10 would leave a gap of 2.44 eV, but what it does to this partly filled shell there needn't hold in HSE06.", "The remaining notes are on the crystal's structure and ground state.", "The crystal's relaxation moved far from the starting structure.", "The crystal's strongest bonds, judged by their lengths, formed layers before its relaxation, and now form a three-dimensional network.", "The ground state's moments on protactinium are the spins alone, without the orbital moments that spin–orbit coupling brings. The real moments on protactinium, and their order, may be quite different, or they may vanish.", "The magnetic order is undecided, since the lowest states are too close to rank with confidence. The spins lie 7.6 Å or more apart and hardly couple, so they would be paramagnetic at all but the lowest temperatures.", "The ground state's band edges weren't searched for again with spin–orbit coupling, so its gap with that may be too wide."]}, "run_times": {"this_property": ["HSE06 single point with band energies, 2 runs (22 atoms, 6 k-points, bands at 6 k-points, spin-polarised): 8.2 to 15 min each on 32 vCPUs.", "PBEsol+U single point, 2 runs (22 atoms, 4 k-points, spin-polarised): 55 to 57 s each on 4 vCPUs (Intel Xeon).", "PBEsol+U search for the lowest filling of the orbitals (22 atoms, 4 k-points, spin-polarised, light settings): 5.0 min on 4 vCPUs (Intel Xeon).", "Together these used 13 vCPU-hours."]}}